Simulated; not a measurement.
{"defect": "a dangling bond on As, backed by two Ga", "passivant": "F", "place": "0.7 Å into the GaAs from interface 1, the upper As-terminated (001) face of GaAs under Al₂O₃", "stack": "Al₂O₃ on As-terminated GaAs(001)", "series": ["one dangling bond's passivants (at H106, a dangling bond on As, backed by two Ga) in a stack of Al₂O₃ on As-terminated GaAs(001), by the passivant", "F on the dangling bonds in a stack of Al₂O₃ on As-terminated GaAs(001)"], "model": "The clean cell has 242 atoms and is 11.3 × 11.3 Å in the plane. It repeats 19 Å of GaAs and 12 Å of amorphous Al₂O₃, with no vacuum. The cell is a periodic stack of 19 Å of GaAs(001), at its own r²SCAN lattice in the plane, and 12 Å of amorphous Al₂O₃, of about 3.1 g/cm³. The channel's two faces have 12 As–Al and 4 As–H bonds, and 4 As–As between their own atoms. The film has just enough oxygen to close every shell. The learned potentials NEP89 and PET-MAD melted the film and cooled it over about 110 ps, with restraints that kept the faces' chosen bonds, the layers and a small dipole, and kept it from crystallising. It was chosen from several such quenches for a clean gap and a weak field in the channel, in r²SCAN. r²SCAN made and undid 24 defects in it, to let it settle, and relaxed its atoms and its period. A real interface has many local structures, and this is only one model. Its faces' As was allowed to bond to the film's metal but not to O, which sets a large dipole. Eight As atoms there are threefold. In HSE06 the film's bands, and probably its defects' levels with them, lie 1.0 eV lower against the channel than on a cation-terminated (001) face, and the barrier for electrons is 0.4 eV in place of 1.4. Measured barriers are nearer the latter.", "method": "Plane-wave PAW DFT in our DFT code, with waves that fade out about a cutoff of 510 eV and end at 561, the one k-point (¼, ¼, ¼) and 0.01 eV of Gaussian smearing. The meta-GGA r²SCAN and the screened hybrid HSE06 each relaxed all the atoms, at a fixed lattice. The learned potential PET-MAD, which knows no charge, relaxed 10 starts of the bare defect and 80 with the passivant, and proposed their forms. Rough neutral single points, and then the relaxed states' orbitals, suggested which charges could be stable with the Fermi level between about -1.6 and 1.5 eV on HSE06's scale below. No charge past ±4 was tried, nor past ±2 in a cell that differs from the clean one only by an O atom or an added H. r²SCAN relaxed the likeliest forms, and any that were built by rule, with the charge +1, 0 or −1 when bare and +2, +1 or 0 with the passivant. In each charge that the passivated one held, it also relaxed any new form among the lowest two that another learned potential found from those forms and 32 or more distortions. For the passivated defect that search had two rounds, whose starts and forms are counted together, repeats included. The second had more and other distortions, and handed up to twice as many forms to r²SCAN. HSE06 relaxed the lowest of them, and further starts. Each charge's lowest state was then solved again with a free spin and a search for lower electronic states. A charge counts only if it stays at the defect, and its periodic images are removed by this study's own solution of Komsa and Pasquarello's model for layered dielectrics. The single points are only of the charges that HSE06 holds. So small a cell can't show a shallow level. A layer's band edges are calculated apart, in the same functional on a k-mesh, and lined up by the potential at its inner atoms. They are the bulk material's, and lack a thin layer's confinement, though a monolayer's are those of the lone sheet. A crystal's have r²SCAN's shift from spin–orbit coupling, which nothing else has, and a glass's lie in the tails of its bands. No energy has vibrations or temperature.", "known_errors": "Against 10 measured activation energies of H₂'s reaction with dangling bonds and of the H's loss, with zero-point terms, HSE06 was 0.35 eV off on average (16% of their size). That missed our marks, but beat predicting no change between like cases. The others' mean misses were: HISS 0.36 eV (17%), r²SCAN 0.39 eV (18%). At the Si and Ge of a channel, its barriers counted from H₂ in the gas were on average 0.33 eV too low (21%), and its energies to free an H atom 0.48 eV too high (18%). Some of the measured barriers count from H₂ dissolved in the oxide, which could move that first error by 0.1 eV (6%) either way. Those are all in Si, SiGe, SiC or SiO₂, and no other material's, passivant's or step's energy was checked. r²SCAN's anharmonic X–H stretches were on average 2.6% from 12 measured ones, some of them on free surfaces. That failed our check, as it did no better between like cases than predicting no change. Against 10 measured levels of dangling bonds at Si and SiC under SiO₂, HSE06 was 0.58 eV off on average (28% of the gap). That failed our check, as it did no better between like cases than predicting no change. On Si its +1/0 levels were on average 0.31 eV too low (28%), and its 0/−1 levels 0.13 eV too high (12%). On SiC those of a C adatom over a second-layer C, which may not be the measured centre, were 2.01 eV too high (62%). Against 46 measured levels of main-group defects in bulk crystals, placed in the middle of such stacks' channels, HSE06 gave a value for 43, and was 0.13 eV off on average (7% of the gap). That missed our marks, but beat predicting no change between like cases. Against 24 measured levels of transition metals placed likewise, HSE06 was 0.18 eV off on average (13% of the gap). That passed our check. Against 9 measured levels in insulators, which are less surely assigned, HSE06 gave a value for 7, and was 0.54 eV off on average (8% of the insulator's calculated gap), mostly too low. That missed our marks, but beat predicting no change between like cases. Against 36 measured valence offsets at insulators, HSE06 was 0.73 eV off on average (36% of their size), mostly too low. That missed our marks, but beat predicting no change between like cases. HSE06's isotropic hyperfine couplings were a median of 22% from 9 measured ones. That missed our marks, but beat predicting no change between like cases. This stack's HSE06 barrier for holes from GaAs into amorphous Al₂O₃, as a mean over its interfaces, is 1.01 eV (36%) over the median of 3 laboratories' measurements, which span 0.7 eV. This stack's HSE06 barrier for electrons from the valence edge of GaAs into amorphous Al₂O₃, as a mean over its interfaces, is 1.87 eV (54%) under the median of 2 laboratories' measurements. A 4×4 k-mesh moved r²SCAN's formation energies of seven defects by up to 0.03 eV (about 1%) in a stack on Si that is 12 Å wide, and a Si vacancy's by 0.18 eV (about 5%) in one of 11 Å. The search for forms had one round unless the method says two, and it can miss a lower one, above all in a glass. After one round, a harder search put some charge over 0.1 eV lower in r²SCAN in 18 of 70 random defects, by 0.55 eV on average (19% of those formation energies) and up to 1.3. After two, a third round did so in 8 of 50 others, by 0.47 eV on average (23% of those formation energies) and up to 1.0. A state with fewer than two unpaired electrons had our DFT code's light search for lower electronic states, and its standard one lowered none of 180 such states. In 139 defects, VASP's r²SCAN levels on the same structures differed by 0.02 eV on average (0.8% of the first layer's HSE06 gap). In 73 cases drawn at random, a wider search from another seed found a passivated form over 0.1 eV lower in r²SCAN for 21, by up to 3.44 eV (74% of its binding energy). In 69 cases, VASP's r²SCAN binding energy on the same structures differed by 0.03 eV on average (0.5%).", "notes": ["The stack was built round an H atom at this site, so a larger passivant may have less room than one that was there as the insulator grew.", "In each charge the search preferred forms in which the passivant stays as a cap on that atom. One with other bonds can be lower.", "In HSE06's charge 0 the passivant has left the defect's own atoms, and bonds to Al134.", "The lone interstitial: In HSE06's charge +1 it brings the new bonds As53–F243 and Ga62–F243. In HSE06's charge −1 it brings the new bond Ga61–F243.", "Where a charge has rebonded, that goes into its binding and reaction energies too.", "With the passivant: In HSE06's charge 0 every held start rebonded, so that the defect left the site at which it was made, or spread into the glass.", "With the passivant: Other charges were tried only in r²SCAN, which gave none that HSE06 took up. This cell can't show a shallow level."], "conventions": "Edges, levels and orbitals count from each functional's own valence edge of GaAs, where that layer comes nearest to the bare defect, though a lone interstitial inside that layer counts from the edge at its own place. A built-in field makes that edge vary with depth, which moves any energy that changes the charge. A binding energy is what it takes to remove the passivant, and a reaction energy is negative where passivation gives energy off. An energy at an edge or at mid-gap has the Fermi level there in GaAs, and each defect in its lowest held charge. Atoms keep their numbers in the clean stack, added ones follow those, and z runs across the layers. Each near atom is at its periodic image nearest the defect, so a bond may cross the cell's edge. An IAO charge is an atom's charge in our DFT code's intrinsic atomic orbitals.", "band_edges_eV": {"HSE06": {"GaAs": {"valence": 0.0, "conduction": 1.25}, "amorphous Al₂O₃": {"valence": -3.98, "conduction": 1.46}}, "HISS": {"GaAs": {"valence": 0.0, "conduction": 1.62}, "amorphous Al₂O₃": {"valence": -4.58, "conduction": 1.93}}, "TASK": {"GaAs": {"valence": 0.0, "conduction": 1.56}, "amorphous Al₂O₃": {"valence": -3.7, "conduction": 2.41}}, "r²SCAN": {"GaAs": {"valence": 0.0, "conduction": 0.85}, "amorphous Al₂O₃": {"valence": -3.34, "conduction": 1.03}}, "G₀W₀ from HSE06, in the bulk crystal, on HSE06's scale, with no like correction to the defect's levels": {"known_error": "G₀W₀'s edges aren't shown to be better than the hybrids'. It has no vertex terms or vibrations, its gap of Si is 1.41 eV, or 26% over the 1.12 measured at room temperature, and a start from r²SCAN made seven crystals' gaps 6 to 15% narrower.", "GaAs": {"valence": -0.58, "conduction": 0.91}}}, "binding_energy_eV": {"against a free F atom": {"with both in charge 0": {"HSE06": 5.84, "HISS": 6.0, "r²SCAN": 6.01}, "at the valence edge": {"HSE06": 4.79, "HISS": 4.79, "r²SCAN": 5.28}, "at mid-gap": {"HSE06": 5.41, "HISS": 5.6, "r²SCAN": 5.7}, "at the conduction edge": {"HSE06": 5.26, "HISS": 5.23, "r²SCAN": 5.62}}, "against interstitial F, as found at one place 8.9 Å into the GaAs": {"at the valence edge, where HSE06 gives that the charge +1": {"HSE06": 2.31, "r²SCAN": 2.58}, "at mid-gap, where HSE06 gives that the charge −1": {"HSE06": 2.65, "r²SCAN": 2.58}, "at the conduction edge, where HSE06 gives that the charge −1": {"HSE06": 1.88, "r²SCAN": 2.08}}}, "reaction_energy_at_mid-gap_eV": {"exchanging atoms with F₂ molecules": {"HSE06": -4.63, "HISS": -4.95, "r²SCAN": -4.85}, "from HF, giving off 1/2 H₂": {"HSE06": -1.73, "HISS": -1.91, "r²SCAN": -2.03}}, "effect on the gap of GaAs": {"bare, it has a deep level in the gap; with the passivant, it is neutral across the gap": ["HSE06", "HISS", "r²SCAN"]}, "lowest_held_charges_as_the_Fermi_level_rises_through_that_gap": {"bare": {"HSE06": ["+1", "−1"], "HISS": ["+1", "−1"], "TASK": ["+1", "−1"], "r²SCAN": ["+1", "−1"]}, "passivated": {"HSE06": ["0"], "HISS": ["0"], "r²SCAN": ["0"]}}, "charge_transition_levels_eV": {"bare": {"+1/0, which are never the lowest together in HSE06": {"HSE06": 1.06, "HISS": 1.21, "TASK": 0.86, "r²SCAN": 0.73}, "+1/−1": {"HSE06": 0.86, "HISS": 1.03, "TASK": 0.65, "r²SCAN": 0.6}, "0/−1, which are never the lowest together in HSE06": {"HSE06": 0.67, "HISS": 0.85, "TASK": 0.44, "r²SCAN": 0.46}}, "passivated": "No deep level was found."}, "agreement_of_the_functionals": {"spread_of_the_binding_energy_at_mid-gap": "0.29 eV, or 5% of HSE06's binding energy", "all_give_the_reaction_with_the_elements_one_sign": true, "all_give_one_effect_on_the_gap": true}, "bare_at_mid-gap_in_HSE06": [{"charge": "+1", "net_spin_moment_mu_B": 0, "atoms": [{"atom": "As101", "bonds_angstrom": {"As104": 2.514, "Ga93": 2.516, "Ga94": 2.56}, "bond_angles_degrees": [97.6, 100.5, 105.7], "iao_charge": -0.11, "iao_charge_in_the_clean_stack": -0.08}], "new_bonds_angstrom": {"As101–As104": 2.51}, "largest_move_of_a_host_atom_angstrom": {"within 5 Å": 0.76, "beyond": 0.1}, "included_correction_for_periodic_images_eV": 0.05}], "passivated_in_HSE06": [{"charge": "0", "net_spin_moment_mu_B": 0, "atoms": [{"atom": "F243", "bonds_angstrom": {"Al134": 1.722}, "iao_charge": -0.6}, {"atom": "As101", "bonds_angstrom": {"Ga93": 2.503, "As104": 2.518, "Ga94": 2.539}, "bond_angles_degrees": [97.5, 100.4, 105.8], "iao_charge": -0.09, "iao_charge_in_the_clean_stack": -0.08}], "new_bonds_angstrom": {"As101–As104": 2.52, "Al134–F243": 1.72}, "largest_move_of_a_host_atom_angstrom": {"within 5 Å": 0.73, "beyond": 0.13}, "included_correction_for_periodic_images_eV": -0.01, "near_atoms_angstrom": {"As101": [1.49, -0.65, -0.53], "F243": [-1.49, 0.65, 0.53], "O188": [-0.65, -1.01, 2.2], "Ga93": [-0.35, -1.41, -2.05], "Al134": [-1.6, 0.65, 2.25], "Al144": [1.17, -1.09, 2.47], "Al242": [-1.79, -2.25, 1.54], "O112": [-0.53, 2.14, 2.46], "Ga94": [2.48, 1.23, -1.93], "As100": [-2.38, -2.28, -0.82], "O237": [2.16, 0.4, 2.63], "O186": [2.32, -2.39, 2.2], "Ga90": [-3.29, 1.35, -1.93], "As98": [-2.47, 3.23, -0.5], "As104": [3.36, -2.31, -0.84], "O183": [-3.4, 0.81, 2.33], "As97": [-4.25, -0.56, -0.58], "O201": [-1.63, 0.54, 4.22], "Al140": [3.93, -2.62, 1.49]}}], "higher_forms_with_the_passivant": {"charge 0": {"r²SCAN": [{"eV_higher": 0.24, "net_spin_moment_mu_B": 0, "new_bonds_angstrom": {"As101–As104": 2.52, "Al234–F243": 1.74}}]}}, "charges_tried_and_not_held_with_the_passivant": {"r²SCAN": {"+2": "a hole lay in the stack's own filled states, wholly or in part", "+1": "the charge or a change of bonds went elsewhere in the stack"}}, "run_times": ["r²SCAN relaxation in our DFT code, 28 runs (241 to 243 atoms): 124 to 1,867 s each on 16 vCPUs (AMD EPYC, AMD EPYC 9R45, Intel Xeon, Intel Xeon 6975P-C).", "search of the defect's forms with the learned potential PET-MAD, 5 runs (241 to 243 atoms): 166 to 481 s each on 16 vCPUs (AMD EPYC, Intel Xeon).", "r²SCAN single point with a search for lower states in our DFT code, 7 runs (241 to 243 atoms): 95 to 232 s each on 32 vCPUs (AMD EPYC, AMD EPYC 9755).", "r²SCAN rough single points on the proposed forms in our DFT code, 11 runs (241 to 243 atoms): 107 to 278 s each on 16 vCPUs (AMD EPYC, AMD EPYC 9755, Intel Xeon, Intel Xeon 6975P-C).", "HSE06 relaxation in our DFT code, 4 runs (241 to 242 atoms): 17 to 34 s each on one H200.", "HSE06 single point with a search for lower states in our DFT code, 4 runs (241 to 242 atoms): 44 to 54 s each on one H200.", "HISS single point with a search for lower states in our DFT code (241 atoms): 141 s on one H100.", "HISS single point with a search for lower states in our DFT code, 3 runs (241 to 242 atoms): 60 to 74 s each on one H200.", "TASK single point with a search for lower states in our DFT code, 4 runs (241 to 242 atoms): 99 to 158 s each on 32 vCPUs (AMD EPYC).", "relaxations with a learned potential, and not DFT, 6 runs (242 to 243 atoms): 6 to 14 s each on one shared H100.", "HSE06 relaxation in our DFT code, 5 runs (242 to 243 atoms): 256 to 790 s each on 32 vCPUs (AMD EPYC, Intel Xeon).", "HSE06 single point with a search for lower states in our DFT code, 3 runs (242 to 243 atoms): 1,023 to 1,811 s each on 32 vCPUs (AMD EPYC, Intel Xeon).", "HISS single point with a search for lower states in our DFT code (242 atoms): 1,053 s on 32 vCPUs (AMD EPYC)."]}